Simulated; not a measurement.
{"formula": "C12H8N4Nd2O14", "space_group": "C2/c", "property": "effective masses", "method": {"name": "r²SCAN+rVV10 without spin–orbit coupling or phonons, as the bare bands' conductivity masses, averaged over each edge's carriers at 300 K", "program": "Our DFT code and BoltzTraP2 26.3.1"}, "notes": ["The layers lie in the bc plane.", "A carrier's mass is the harmonic mean over directions.", "The distance to the next band is the least at one k-point, among the states within 0.1 eV of the edge.", "A density-of-states mass gives the effective density of states at 300 K, and can lie under the conductivity mass where a band isn't parabolic.", "Real 4f levels, which are left out, can lie within the gap, and then take the place of a band edge.", "Coordinates of k are in the reciprocal axes of the conventional cell.", "The remaining notes are on the crystal's structure and ground state.", "Nd is calculated as trivalent, with its 4f electrons held in the core, so their moment and levels are left out. Its PAW file is pslibrary's, regenerated with an added f projector that was set by agreement with VASP.", "The gap in r²SCAN+rVV10 is usually too narrow, but the 4f levels that are left out, above all Pr's and Tb's, can really lie inside a wide gap, and make the real one narrower still."], "caution": "Some of these results are doubtful; see the notes after them.", "values": {"electron_mass_mₑ": 14, "electron_masses_by_direction_mₑ": {"at 9° from c": 8.6, "at 9° from the normal to the bc plane": 22, "along b": 22}, "electron_mass_within_layers_mₑ": 12, "electron_density_of_states_mass_mₑ": 9.0, "effective_density_of_conduction_states_at_300_K_per_cm3": 6.7e+20, "conduction_bottom_at": "zone-boundary point k = (1, 0, 0)", "distance_to_the_next_conduction_band_eV": 0.0, "hole_mass_mₑ": 4.1, "hole_masses_by_direction_mₑ": {"at 4° from c": 2.4, "along b": 4.3, "at 4° from the normal to the bc plane": 12}, "hole_mass_within_layers_mₑ": 3.1, "hole_density_of_states_mass_mₑ": 3.6, "effective_density_of_valence_states_at_300_K_per_cm3": 1.7e+20, "valence_top_at": "zone-boundary point k = (1, 0, 0)", "distance_to_the_next_valence_band_eV": 0.0}, "structure": {"cell": {"a": 21.201, "b": 6.784, "c": 13.192, "beta": 104.23}, "sites": [["Nd", "8f", 0.1496, 0.0675, 0.1174], ["C", "8f", 0.0032, 0.0721, 0.9556], ["C", "8f", 0.0895, 0.471, 0.2631], ["C", "8f", 0.1323, 0.3854, 0.4265], ["C", "8f", 0.1383, 0.2331, 0.3593], ["C", "8f", 0.1571, 0.422, 0.54], ["C", "8f", 0.1697, 0.0375, 0.3775], ["O", "8f", 0.0469, 0.1087, 0.6143], ["O", "8f", 0.0592, 0.1409, 0.9626], ["O", "8f", 0.159, 0.4019, 0.0694], ["O", "8f", 0.1714, 0.0584, 0.7953], ["O", "8f", 0.1753, 0.2798, 0.6018], ["O", "8f", 0.1928, 0.0277, 0.9674], ["O", "8f", 0.2355, 0.3921, 0.8039], ["N", "8f", 0.1009, 0.4673, 0.8627], ["N", "8f", 0.1117, 0.29, 0.2578], ["H", "8f", 0.0663, 0.4366, 0.6979], ["H", "8f", 0.0871, 0.3353, 0.889], ["H", "8f", 0.2137, 0.2728, 0.8216], ["H", "8f", 0.2183, 0.3963, 0.728]], "relaxed_in": "r²SCAN+rVV10", "starting_structure": "a measured one from the Crystallography Open Database"}, "ground_state": {"method": "r²SCAN+rVV10", "program": "our DFT code", "energy_above_hull_meV_per_atom": 116, "magnetic_order_without_4f_moments": "none"}, "notes_on_the_results": {"on_the_method": {"known_error": "We have no test on bands as narrow as its electrons' and holes', whose masses depend strongly on the functional, and whose real carriers often hop as small polarons."}}, "run_times": {"this_property": ["Our DFT code, r²SCAN+rVV10 single point with band energies, 5 runs (80 atoms, 12 k-points): from 21 s (bands at 23 k-points) to 3.3 min (bands at 320 k-points) on 16 vCPUs (AMD EPYC), summing to 8.2 min.", "BoltzTraP2, band interpolation and Boltzmann transport (80 atoms, 16 bands, 286 irreducible k-points): 5 s on 4 vCPUs (AMD EPYC).", "Together these used 2.2 vCPU-hours."]}}